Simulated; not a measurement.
{"material": "amorphous Si₇₇La₂₃ oxide", "nominal_atomic_percent": {"La": 7.97, "O": 65.34, "Si": 26.69}, "how_its_cells_were_made": "The learned potential PET-MAD-S 1.6 cooled 6 melts of about 100 atoms (starting temperature 3900 to 4200 K) at 86 to 92 K/ps, with its pressure corrected to DFT's, to 45% of their starting temperature, and then to 300 K in a few ps. VASP, in r²SCAN+rVV10 without spin, then relaxed each glass's atoms and volume at 0 K. Springs kept the hot anions from pairing. So fast a quench leaves more disorder than a real glass has, and the composition may really crystallise or unmix.", "cells": 6, "density": {"method": "The volume that VASP's r²SCAN+rVV10 gave after the learned potential's quench.", "known_error": "It was 4% from the measured density (root mean square) in 45 oxide glasses and dense films.", "g_per_cm3": 3.33}, "thermal_conductivity": {"method": "Calculated by the harmonic theory of Allen and Feldman, in r²SCAN+rVV10 without spin, by our plane-wave PAW DFT code. That relaxed each cell's atoms again at its volume, to 0.003 eV/Å, and found its force constants by perturbation theory, at 500 eV and Γ. They were interpolated to 4×4×4 wavevectors, with the long-ranged forces of the Born charges. A mode's diffusivity sums its couplings to the others by the heat flux, and we gave that sum's delta function a Gaussian's standard deviation of 1.4 meV, which is four spacings of the lower half of the modes. The modes have Bose–Einstein statistics, and the structure is frozen at every temperature. Anharmonicity, the long free paths of sound waves, any electrons' heat and a film's interfaces are left out.", "known_error": "It usually reads low, and it failed its check on films. For about 55 bulk oxide glasses at room temperature, it gave a median 0.8 of the measured value, and 0.65 to 1.1 for eight in ten. About a quarter of those were measured as diffusivities, which we multiplied by our own heat capacities. For 19 oxide and nitride films the median was 0.8 too, but that range was 0.5 to 1.6, and it predicted the changes between one laboratory's films no better than assuming none. In–Zn and In–Ga–Zn oxides read 0.45 to 0.75, and no oxide of Hf or Zr could be checked. Other temperatures are nearly unchecked, and the cold values can be much lower still, as Si₃N₄'s was at 100 K.", "numerical_tests": "In tests on three to fourteen oxide cells each, other k-points, a higher cutoff or HSE06 moved the value at 300 K by under 2%. Twice the atoms moved Al₂O₃'s by 2%, and SiO₂'s by −1 ± 8%. VASP's force constants, with our own sum, agreed within 3% in two cells.", "cautions": ["Some of these results are doubtful; see the notes after them."], "at_300_k_w_per_m_k": 0.684, "its_standard_error_over_the_cells": 0.01, "by_cell_at_300_k_w_per_m_k": {"1": 0.718, "2": 0.673, "3": 0.712, "4": 0.702, "5": 0.662, "6": 0.637}, "thermal_diffusivity_at_300_k_mm2_per_s": 0.374, "by_temperature_w_per_m_k": {"100 K": 0.36, "150 K": 0.484, "200 K": 0.571, "250 K": 0.635, "300 K": 0.684, "400 K": 0.753, "500 K": 0.797, "600 K": 0.826}, "notes_on_the_results": {"cautions": ["In cell 6, some interpolated modes away from Γ are imaginary, and are left out."]}}, "minimum_thermal_conductivity": {"method": "Cahill and Pohl's formula, for comparison, with the speeds of sound from Voigt's averages of VASP's r²SCAN+rVV10 elastic constants. For those a learned potential proposed how the ions follow a strain.", "known_error": "For about 75 oxides and nitrides, the value at 300 K was a median 1.0 times the measured one, and 0.7 to 1.6 for eight in ten. Such cells' Young's moduli average about a fifth under the measured ones, so the speeds are probably a tenth low.", "longitudinal_and_transverse_speeds_km_per_s": [4.9, 2.75], "at_300_k_w_per_m_k": 0.88, "at_high_temperature_w_per_m_k": 0.98}, "thermodynamics": {"method": "Our harmonic sums over the same r²SCAN+rVV10 modes of our DFT code, at constant volume.", "known_error": "They weren't checked against measurements. They leave out anharmonicity, expansion, the glass transition and the configurational entropy.", "heat_capacity_j_per_g_k": {"100 K": 0.222, "150 K": 0.33, "200 K": 0.417, "250 K": 0.489, "300 K": 0.549, "400 K": 0.637, "500 K": 0.697, "600 K": 0.737}, "vibrational_entropy_at_300_k_j_per_k_and_mole_of_atoms": 16.6, "zero_point_energy_mev_per_atom": 93.6}, "vibrations": {"method": "Our sums over the same harmonic r²SCAN+rVV10 modes and Allen–Feldman diffusivities of our DFT code, with the cells pooled. A participation ratio is 1 where all atoms share a mode's energy equally.", "known_error": "They weren't checked against measurements. In four cells of various glasses, VASP's wavenumbers agreed within about 5 cm⁻¹ (root mean square). So small a cell describes the lowest band poorly, and overstates a localised mode's participation ratio.", "columns": ["per cent of the modes", "their mean diffusivity in mm²/s", "per cent of the conductivity at 300 K", "their mean participation ratio at Γ", "per cent of the infrared intensity at Γ, by the Born charges of every cell"], "by_wavenumber_per_cm": {"0 to 100": [8.6, 0.662, 23.6, 0.23, 0.6], "100 to 200": [14.4, 0.459, 26.6, 0.39, 3.1], "200 to 300": [12.6, 0.347, 16.2, 0.43, 3.4], "300 to 400": [12.2, 0.327, 13.2, 0.43, 5.5], "400 to 500": [12.2, 0.313, 11.1, 0.45, 10.6], "500 to 600": [5.7, 0.194, 2.8, 0.36, 3.1], "600 to 700": [4.5, 0.178, 1.6, 0.29, 3.0], "700 to 800": [5.2, 0.192, 1.6, 0.26, 4.2], "800 to 900": [4.1, 0.102, 0.5, 0.16, 6.7], "900 to 1000": [7.1, 0.134, 0.9, 0.15, 24.4], "1000 to 1100": [8.3, 0.23, 1.3, 0.21, 25.3], "1100 to 1200": [4.7, 0.252, 0.6, 0.13, 9.1], "1200 to 1300": [0.4, 0.093, 0.0, 0.03, 0.8]}}, "dielectric_response": {"method": "Perturbation theory in r²SCAN+rVV10 by our DFT code, on a shifted 2×2×2 mesh, with the ions' part from the harmonic modes at Γ. One soft mode can dominate that part in a cell, so these are medians over every cell.", "known_error": "These weren't themselves checked against measurements. In 356 oxide cells both constants were a median 2% above those of a method in VASP, whose static constant erred by about 25% against measured oxides. That one was 1.6 to 1.8 times too high for five of nine films with much La or Zr, and only 0.4 to 0.6 of the four highest measured constants, those of Nb₂O₅, SrTa₂O₆, LaLuO₃ and a bismuth borate.", "electronic_dielectric_constant": 2.63, "static_dielectric_constant": 7.73, "mean_born_charges_e": {"La": 3.86, "O": -1.8, "Si": 3.26}}, "run_times": ["r²SCAN+rVV10 relaxation, perturbation theory with a field and Allen–Feldman sums in our DFT code, 6 runs (98 to 101 atoms): 427 to 574 s each on 16 vCPUs (AMD EPYC)."]}